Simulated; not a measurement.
{"formula": "Na3SiO3(OH)·H2O", "space_group": "P2_1/c", "property": "Bader charges", "method": {"name": "r²SCAN, with Bader's analysis of the density", "program": "our DFT code", "known_error": "In our tests on over 100 crystals, our DFT code's and VASP's mean charges of an element differed by 0.01 e in the median, and by about 0.3 e at most, in perchlorates, where our DFT code's match a calculation with all the electrons."}, "notes": ["Sites are numbered by element in the order of the structure's list, and are given only where an element's atoms differ by 0.05 e or more.", "A Bader charge is not an oxidation state: in a salt it's usually smaller, and in an alloy it also counts how the atoms share the space.", "Our own script averages the atoms' charges, and gives any maximum of the density on a bond between two like atoms of a non-metal or metalloid to those atoms.", "The remaining notes are on the crystal's structure and ground state.", "The gap in r²SCAN is typically 20 to 30% too narrow, by our tests."], "values": {"mean_charges_e": {"Na": 0.88, "H": 0.62, "Si": 3.29, "O": -1.56}, "charges_of_unlike_sites_e": {"O1": -1.33, "O2": -1.65, "O3": -1.67, "O4": -1.61, "O5": -1.55}, "mean_basin_volumes_Å3": {"Na": 8.6, "H": 1.6, "Si": 2.9, "O": 18.2}}, "structure": {"cell": {"a": 7.826, "b": 5.939, "c": 11.108, "beta": 105.38}, "sites": [["Na", "4e", 0.0204, 0.2437, 0.0607], ["Na", "4e", 0.2459, 0.0127, 0.8331], ["Na", "4e", 0.3999, 0.1923, 0.5671], ["H", "4e", 0.0136, 0.6165, 0.1726], ["H", "4e", 0.158, 0.026, 0.285], ["H", "4e", 0.4257, 0.0944, 0.3314], ["Si", "4e", 0.3095, 0.7092, 0.636], ["O", "4e", 0.0704, 0.1511, 0.2768], ["O", "4e", 0.1892, 0.5627, 0.1084], ["O", "4e", 0.2309, 0.5126, 0.537], ["O", "4e", 0.3355, 0.6384, 0.7817], ["O", "4e", 0.4873, 0.2275, 0.3819]], "relaxed_in": "r²SCAN", "starting_structure": "a measured one from the Crystallography Open Database"}, "ground_state": {"method": "r²SCAN", "program": "our DFT code", "energy_above_hull_meV_per_atom": 1, "magnetic_order": "none"}, "run_times": {"this_property": ["Our DFT code, r²SCAN single point with Bader charges (48 atoms, 80 k-points): 20 s on 16 vCPUs (AMD EPYC)."]}}